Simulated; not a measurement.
{"formula": "Ba3(PO4)2", "space_group": "P2_1/c", "property": "spin–orbit splittings at the band edges", "method": {"name": "r²SCAN with spin–orbit coupling", "program": "dft", "known_error": "In our tests on 11 semiconductors with no atom heavier than tellurium, r²SCAN's split-off energies were typically 5% under the measured ones (in Carrier and Wei, arXiv:cond-mat/0403409), while its gaps are usually too narrow, and its spin splittings have had only one test against measurement (Sakano et al., arXiv:1205.3005)."}, "notes": ["The bands, and so the gap, were made self-consistent with spin–orbit coupling, with no atom moved.", "The crystal has an inversion, which with time reversal keeps every level twofold, so no band's spins are split.", "Coordinates of k are in the reciprocal axes of the conventional cell.", "The remaining notes are on the crystal's structure and ground state.", "The gap in r²SCAN is typically 20 to 30% too narrow, by our tests."], "values": {"r²SCAN_gap_without_the_coupling_eV": 4.79, "r²SCAN_gap_with_the_coupling_eV": 4.78, "valence_top_at": "zone-boundary point k = (0.5, 0, 0)", "conduction_bottom_at": "Γ", "valence_spin_splitting_meV": 0, "valence_spin_splitting_coefficient_α_eV_Å": 0, "conduction_spin_splitting_meV": 0, "conduction_spin_splitting_coefficient_α_eV_Å": 0}, "structure": {"cell": {"a": 5.75, "b": 10.293, "c": 10.389, "beta": 121.67}, "sites": [["Ba", "2a", 0, 0, 0], ["Ba", "4e", 0.1153, 0.1367, 0.6718], ["P", "4e", 0.3041, 0.6819, 0.2594], ["O", "4e", 0.1597, 0.6213, 0.3358], ["O", "4e", 0.217, 0.6038, 0.1137], ["O", "4e", 0.2198, 0.6739, 0.7214], ["O", "4e", 0.3837, 0.1751, 0.1332]], "relaxed_in": "r²SCAN", "starting_structure": "a guess, made by putting other elements into another crystal's structure, and relaxing or resizing it with learned potentials"}, "ground_state": {"method": "r²SCAN", "program": "dft", "energy_above_hull_meV_per_atom": 120, "magnetic_order": "none"}, "notes_on_the_results": {"notes": ["Without the coupling, neither edge is a threefold level that lies clear of the other bands, so no split-off energy is given.", "The remaining notes are on the crystal's structure and ground state.", "The crystal lies 120 meV per atom above another structure of this formula, a measured one (COD 1544726) in space group R-3m."]}, "run_times": {"this_property": ["r²SCAN+SOC single point with band energies (26 atoms, 24 k-points, with a search for the band edges over many further k-points): 28 s on 16 vCPUs (AMD EPYC)."]}}